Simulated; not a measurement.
{"formula": "Li2CdIrF8", "space_group": "Cmmm", "property": "magnetic ordering temperature, exchange couplings and magnons", "method": {"name": "r²SCAN fit to collinear orders' energies, with a classical Monte Carlo", "program": "The DFT code and UppASD 6.0.2", "known_error": "On insulators in our tests, it came within a quarter of the measured ordering temperature for 8 of 17, and was mostly too high."}, "notes": ["These values belong to the calculated collinear order, which may well not be the real one, and another order would have others.", "The couplings are from the energies of collinear orders, with the relaxed crystal held. 10 runs were made, in cells of up to 24 atoms. The k-meshes have 72 to 100 points.", "They are fitted to E = −Σ J e·e over pairs of unit vectors, so a positive J favours parallel spins. There are 5 couplings, out to 9.3 Å, which take in those of longer bonds. The fit has no separate term for 2 bonds within that reach, the shortest at 6.70 Å, so their couplings are either missing or taken in by others. They have as many terms as there are energies, so nothing tests the fit.", "The model leaves out anisotropy, which can hold a collinear order against a small gain.", "The Curie–Weiss temperature is much rougher than an ordering temperature, and can have the wrong sign where couplings compete.", "A coupling's neighbours are the number of such pairs that an atom of its first site has, on average.", "With the same couplings, quantum spins S would have mean-field and Curie–Weiss temperatures (S + 1)/S times as large as these classical ones.", "The values leave out spin–orbit coupling.", "The remaining notes are on the crystal's structure and ground state.", "The magnetic orders were compared without spin–orbit coupling, which is strong on Ir, and can change which is lowest.", "r²SCAN can choose the wrong magnetic order, or give one to a crystal that really has none."], "caution": "The crystal's structure or ground state is in some doubt; see the notes after the results.", "values": {"curie_temperature_K": null, "mean_field_temperature_K": null, "curie_weiss_temperature_K": 0.46, "model_keeps_the_order": false, "magnon_bandwidth_meV": null, "mean_spins_with_what_they_induce_μB": {"Ir": 1.0}, "chief_couplings": [{"pair": "Ir–Ir", "distance_Å": 4.66, "neighbours": 4, "J_meV": 0.05}, {"pair": "Ir–Ir", "distance_Å": 6.47, "neighbours": 2, "J_meV": -0.04}, {"pair": "Ir–Ir", "distance_Å": 6.74, "neighbours": 2, "J_meV": 0.0}, {"pair": "Ir–Ir", "distance_Å": 8.19, "neighbours": 8, "J_meV": 0.0}, {"pair": "Ir–Ir", "distance_Å": 9.34, "neighbours": 4, "J_meV": 0.0}]}, "structure": {"cell": {"a": 6.471, "b": 6.703, "c": 6.74}, "sites": [["Li", "4k", 0, 0, 0.2188], ["Cd", "2b", 0.5, 0, 0], ["Ir", "2c", 0.5, 0, 0.5], ["F", "4i", 0, 0.1858, 0], ["F", "4j", 0, 0.2144, 0.5], ["F", "8o", 0.2979, 0, 0.2829]], "relaxed_in": "r²SCAN", "starting_structure": "a calculated one from the Alexandria database"}, "ground_state": {"method": "r²SCAN", "program": "dft", "energy_above_hull_meV_per_atom": 59, "magnetic_order": "ferromagnetic", "kind_of_order_is_decided_in_this_method": false}, "notes_on_the_results": {"notes": ["All of one atom's couplings add up to: Ir +0.12 meV.", "Cooled in UppASD, the model ends in a spiral with a period of about 11 Å, 0.02 meV per spin below this order. That gain is 21.1% of the cooled state's energy. In that state the Ir–Ir pairs at 4.66 Å that are parallel in this order have a mean cosine of +0.57, and the Ir–Ir pairs at 6.47 Å that are parallel in this order have a mean cosine of −0.35.", "In a classical Monte Carlo (UppASD) the cooled state orders at 0.21 K, against 0.58 K in mean field. Since that state isn't the collinear order that was calculated, neither of its temperatures is given as a value.", "The remaining notes are on the crystal's structure and ground state.", "The magnetic order is undecided, since the lowest states are too close to rank with confidence.", "Without a U, the gap in r²SCAN of a compound with moments on an open d shell can be several times too narrow."]}, "run_times": {"this_property": ["r²SCAN single point, 10 runs (24 atoms, spin-polarised): from 5 s (80 k-points) to 23 s (100 k-points) on 16 vCPUs, summing to 2.0 min.", "UppASD, classical Heisenberg Monte Carlo temperature scan with the model's ground state (1 spin and 10 couplings per cell, supercells of some thousands of spins): 29 s on 16 vCPUs (AMD EPYC).", "Together these used 39 vCPU-minutes."]}}